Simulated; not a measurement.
{"formula": "C12H11Cl2N3Zn", "space_group": "P-1", "property": "band gap", "method": {"name": "HSE06, without phonons or spin–orbit coupling, but for the values that name the coupling", "program": "dft", "known_error": ""}, "notes": ["Coordinates of k are in the reciprocal axes of the conventional cell."], "values": {"band_gap_eV": 2.01, "gap_type": "indirect", "valence_top_at": "zone-boundary point k = (0.5, 0.5, 0.5)", "conduction_bottom_at": "zone-boundary point k = (0, 0.5, 0)", "least_direct_gap_eV": 2.07, "least_direct_gap_at": "zone-boundary point k = (0, 0.5, 0.5)", "band_gap_with_spin_orbit_eV": 2.01}, "structure": {"cell": {"a": 7.183, "b": 8.918, "c": 10.09, "alpha": 85.18, "beta": 83.15, "gamma": 75.79}, "sites": [["Zn", "2i", 0.2231, 0.1121, 0.257], ["C", "2i", 0.0157, 0.6873, 0.2485], ["C", "2i", 0.0328, 0.2676, 0.986], ["C", "2i", 0.0481, 0.6367, 0.1171], ["C", "2i", 0.0937, 0.16, 0.7303], ["C", "2i", 0.1488, 0.1188, 0.9636], ["C", "2i", 0.1743, 0.0658, 0.8334], ["C", "2i", 0.3362, 0.8918, 0.066], ["C", "2i", 0.4031, 0.4099, 0.6981], ["C", "2i", 0.415, 0.8127, 0.1853], ["C", "2i", 0.4395, 0.8227, 0.4112], ["C", "2i", 0.4485, 0.3281, 0.5826], ["C", "2i", 0.4728, 0.3388, 0.8156], ["N", "2i", 0.0858, 0.593, 0.3519], ["N", "2i", 0.2304, 0.0321, 0.0718], ["N", "2i", 0.3732, 0.8919, 0.2982], ["H", "2i", 0.0056, 0.307, 0.087], ["H", "2i", 0.0739, 0.6352, 0.4434], ["H", "2i", 0.1382, 0.5221, 0.0986], ["H", "2i", 0.1122, 0.1177, 0.6307], ["H", "2i", 0.1735, 0.4877, 0.3339], ["H", "2i", 0.2578, 0.95, 0.812], ["H", "2i", 0.3147, 0.5275, 0.6961], ["H", "2i", 0.3705, 0.8297, 0.9747], ["H", "2i", 0.3993, 0.3781, 0.4878], ["H", "2i", 0.4008, 0.8892, 0.4997], ["H", "2i", 0.4422, 0.3979, 0.9082], ["Cl", "2i", 0.0543, 0.793, 0.6262], ["Cl", "2i", 0.4152, 0.279, 0.2375]], "relaxed_in": "r²SCAN+rVV10", "starting_structure": "a measured one from the Crystallography Open Database"}, "ground_state": {"method": "r²SCAN+rVV10", "program": "dft", "energy_above_hull_meV_per_atom": 186, "band_gap_eV": 1.47, "magnetic_order": "none"}, "notes_on_the_results": {"notes": ["Spin–orbit coupling doesn't change the gap in r²SCAN on this structure, and so is taken not to change HSE06's.", "The remaining notes are on the crystal's structure and ground state.", "Its volume ends 6% smaller than in the measured structure from which it began. The calculation leaves out thermal and zero-point expansion."]}, "run_times": {"this_property": ["HSE06 single point with band energies (58 atoms, 18 k-points, bands at 6 k-points): 48 s on 32 vCPUs (Intel Xeon).", "r²SCAN single point, 2 runs (58 atoms): 4 s (18 k-points) and 11 s (72 k-points) on 16 vCPUs (AMD EPYC).", "r²SCAN single point with band energies, 3 runs (58 atoms, 18 k-points): from 13 s (bands at 15 k-points) to 47 s (bands at 96 k-points) on 16 vCPUs (Intel Xeon), summing to 88 s.", "r²SCAN+SOC single point with band energies (58 atoms, 18 k-points, with a search for the band edges over many further k-points): 34 s on 16 vCPUs (Intel Xeon).", "Together these used 62 vCPU-minutes.", "Of these, the runs added for a study of the band edges with spin–orbit coupling (methods run: r²SCAN, r²SCAN+SOC) used 37 vCPU-minutes.", "A calculation may also rest on runs that weren't added for it."]}}